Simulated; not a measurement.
{"formula": "CdV2O6", "space_group": "C2/m", "property": "point defect", "of": {"defect": "Ni on V's site"}, "method": {"name": "HSE06 supercell at one k-point, with the atoms held where r²SCAN left them after a search in PBEsol, and corrected for its size", "program": "VASP 6.6.1, with our DFT code for the band gap and the permittivities, and pydefect 0.10.1 for the correction", "known_error": "Twelve levels of V to Ni in five semiconductors, none an oxide or halide, lay 0.2 eV too near the valence band on average and up to 0.75."}, "notes": ["Charges from +3 to −3 were calculated, in a supercell of 72 atoms whose images lie 9.9 Å apart. There, at one mean-value k-point, away from Γ, VASP relaxed 36 defect structures with PBEsol, and then, with r²SCAN, the best at each charge that the defect held. A relaxation stops, often at its first step in the second functional, once it is predicted to gain under 4 meV more in the first or 8 meV in the second, and that gain is counted. One that runs out of steps may have up to 50 meV left. The size correction (after Kumagai and Oba) uses a static permittivity of 9 to 27 by axis.", "Where Ni has a partly filled d or f shell, its levels are less sure, since its structures and spins come from semilocal functionals, and a hybrid too can misplace such a shell.", "Only the nearest neighbours are listed, so longer bonds may be left out.", "In such a compound of V, HSE06's gap may be too wide as well as too narrow, and the levels' depths err with it.", "The remaining notes are on the crystal's structure and ground state.", "In our tests on thirteen oxides of pentavalent V, the gap in r²SCAN was from 13% narrower than the measured one to 30% wider, and more often wider."], "caution": "Some of these results are doubtful; see the notes after them.", "structure": {"cell": {"a": 9.403, "b": 3.538, "c": 6.979, "beta": 112.48}, "sites": [["Cd", "2a", 0, 0, 0], ["V", "4i", 0.1863, 0, 0.6398], ["O", "4i", 0.0298, 0, 0.6976], ["O", "4i", 0.3051, 0, 0.4361], ["O", "4i", 0.3338, 0, 0.8706]], "relaxed_in": "r²SCAN", "starting_structure": "a measured one from the Crystallography Open Database"}, "values": {"host_band_gap_eV": 3.69, "stable_charges": null, "transition_levels": [{"charges": "+2/+1", "above_valence_band_eV": 0.39, "below_conduction_band_eV": 3.29}, {"charges": "+1/0", "above_valence_band_eV": 1.14, "below_conduction_band_eV": 2.55}, {"charges": "0/-2", "above_valence_band_eV": null, "below_conduction_band_eV": null}, {"charges": "-2/-3", "above_valence_band_eV": 2.67, "below_conduction_band_eV": 1.02}]}, "ground_state": {"method": "r²SCAN", "program": "our DFT code", "energy_above_hull_meV_per_atom": 0, "magnetic_order": "none"}, "notes_on_the_results": {"notes": ["VASP then ran HSE06 on six of the defect's structures and on the perfect cell, with the atoms held. Those are the states that were stable in r²SCAN or might become so, with any other spin that lay lowest in PBEsol but that neither of the two could hold, and the hybrid hasn't tested any other charge. The valence-band top is the perfect cell's highest level, moved by r²SCAN's step from its k-point to the true top, and the gap of 3.7 eV is HSE06's by our DFT code.", "At a charge of −1 it was run only without spin, between two states that have spin. So a lower state there may have been missed, and the level that skips it isn't settled.", "As the Fermi level rises through the gap, the defect's charge seems to go from +2 to +1, then 0, then −2, then −3. (+2/+1) lies 0.39 eV above the valence-band top and 3.29 eV below the conduction-band bottom. (+1/0) lies 1.14 eV above the valence-band top and 2.55 eV below the conduction-band bottom. (0/−2) isn't settled, and came out 2.36 eV above the valence-band top and 1.33 eV below the conduction-band bottom. It takes more than one electron at once (negative U), and there the charge −1 lies 0.32 eV higher. (−2/−3) lies 2.67 eV above the valence-band top and 1.02 eV below the conduction-band bottom.", "Counting from the valence-band top, the study from r²SCAN's energies, in the same gap, has (+2/+1) at 0.42 eV; (+1/0) at 1.52 eV; (0/−1) at 1.84 eV; (−1/−2) at 2.35 eV; (−2/−3) at 2.87 eV.", "At a charge of −3, with two unpaired electrons and 84% of the atoms' spin on one Ni, it has 6 O at 1.91 to 2.29 Å, where V had 6 O at 1.67 to 2.45 Å. At a charge of −2, with one unpaired electron and 73% of the atoms' spin on one Ni, it has 6 O at 1.84 to 2.02 Å, where V had 5 O at 1.67 to 2.12 Å, and lies 0.3 Å off the site. At a charge of 0, with one unpaired electron and 76% of the atoms' spin on one Ni, it has 6 O at 1.79 to 2.07 Å, where V had 4 O at 1.67 to 1.86 Å, and lies 0.4 Å off the site, and one O atom has moved 1.1 Å off its site, and two O have formed a bond of 1.43 Å. At a charge of +1, it has 6 O at 1.81 to 1.89 Å, where V had 4 O at 1.67 to 1.86 Å, and lies 0.5 Å off the site, and one O atom has moved 1.0 Å off its site, and two O have formed a bond of 1.42 Å. At a charge of +2, with three unpaired electrons and 78% of the atoms' spin on one Ni and three O, it has 5 O at 1.76 to 1.97 Å, where V had 4 O at 1.67 to 1.86 Å (of which 1 O is now 2.36 Å away), and lies 0.5 Å off the site, and one O atom has moved 1.1 Å off its site, and two O have formed a bond of 1.32 Å.", "At a charge of −3, HSE06 leaves a force of 1.5 eV/Å, net of any in the perfect cell, on an atom, so that state might gain up to some tenths of an eV by relaxing.", "In r²SCAN another spin lay about as low at a charge of +1 and −2. The hybrid may not have been run with that spin, so such a charge may be more stable than it seems here.", "Another form of this crystal is 1 meV per atom lower, so this one may be unstable to a distortion that this supercell can't hold."]}, "run_times": {"this_property": ["Our DFT code, r²SCAN single point (9 atoms, 100 k-points): 6 s on 4 vCPUs (Intel Xeon 6975P-C).", "Our DFT code, HSE06 single point with band energies (9 atoms, 100 k-points, bands at 6 k-points): 36 s on 16 vCPUs (AMD EPYC).", "Our DFT code, r²SCAN single point with band energies (9 atoms, 225 k-points, bands at 4 k-points): 15 s on 4 vCPUs (Intel Xeon Platinum 8259CL).", "Our DFT code, r²SCAN DFPT Γ-point phonons, permittivity and Born charges with their ground state (9 atoms, 144 k-points, further k-points of its own for the field's response): 14 s on 16 vCPUs (AMD EPYC).", "pydefect, finite-size charge corrections, 46 runs: 2 to 4 s each on 4 vCPUs (AMD EPYC), summing to 1.7 min.", "Its runs, timed or not, include those on the perfect crystal, and the semilocal search for the defect's structures."]}}